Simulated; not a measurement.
{"formula": "SmBiW2O9", "space_group": "Pnma", "property": "relaxed structure and ground state", "method": {"name": "r²SCAN", "program": "VASP 6.6.1", "in_general": "The crystal is relaxed with density functional theory in VASP, a plane-wave PAW code, using r²SCAN, a meta-GGA functional, with spin. DFT starts from a learned potential's guess (PET-MAD or PET-OMat) where that lies near the starting structure, and from the starting structure too where the guess goes far. A few collinear magnetic orders are tried wherever a moment survives, and the relaxation keeps the starting symmetry unless such an order lowers it. All this is at 0 K, for perfectly ordered crystals, without zero-point energy, spin–orbit coupling, a Hubbard U or long-range dispersion forces. VASP gives the energies, forces and stresses, and our own optimiser moves the atoms and the cell, with the stress corrected for the finite cutoff.", "caveats": ["Sm's empty 4f level may really lie below the conduction band, and narrow the gap.", "Holding 4f in the core leaves false steps in formation energy. Beyond La's own error against measurement, our sesquioxides in plain r²SCAN are bound too weakly by 0.4 eV for each Pr, 0.2 for Nd and 0.1 for Sm, Gd or Lu, and too strongly by 0.1 for Tb to Er and 0.25 for Tm.", "The steps are smaller in halides and alloys. The energy above competing phases mostly cancels these steps. A frozen 4f shell overstates the lanthanides' contraction. In our r²SCAN tests against measured cells, insulators' volumes were typically 2% too large with Pr or Nd and 1 to 2% too small with Dy to Tm, against 0.5% too large with Y, La or Lu.", "Spin–orbit coupling, which is left out, may narrow this gap. In our tests on 266 insulators with bismuth, pooled over methods from PBE and r²SCAN to hybrids and G₀W₀, it took 0.45 eV off the gap in the median, and up to 1.7.", "Our PAW files hold the 4f electrons of Sm in the core, as those of a trivalent ion, so its 4f moments and levels are left out unless a method treats that shell by name."]}, "notes": ["Sm is calculated as trivalent, with its 4f electrons held in the core, so their moment and levels are left out."], "values": {"volume_Å3_per_atom": 14.18, "density_g_per_cm3": 7.84, "band_gap_eV": 3.46, "least_direct_gap_eV": 3.64, "magnetic_order_without_4f_moments": "none"}, "structure": {"cell": {"a": 32.483, "b": 5.675, "c": 4.001}, "sites": [["Sm", "4c", 0.1669, 0.25, 0.2329], ["Bi", "4c", 0.0274, 0.25, 0.8013], ["W", "4c", 0.2938, 0.25, 0.2973], ["W", "4c", 0.4221, 0.25, 0.7953], ["O", "4c", 0.24, 0.25, 0.2244], ["O", "4c", 0.2978, 0.25, 0.7427], ["O", "4c", 0.4278, 0.25, 0.241], ["O", "8d", 0.0284, 0.5227, 0.2341], ["O", "8d", 0.1113, 0.504, 0.2334], ["O", "8d", 0.1789, 0.0237, 0.7289]], "relaxed_in": "r²SCAN", "starting_structure": "a measured one from the Crystallography Open Database", "before_relaxation": {"space_group": "Pnma", "cell": {"a": 32.38, "b": 5.664, "c": 3.996}, "sites": [["Sm", "4c", 0.1665, 0.25, 0.236], ["Bi", "4c", 0.0275, 0.25, 0.7956], ["W", "4c", 0.294, 0.25, 0.3001], ["W", "4c", 0.4223, 0.25, 0.7982], ["O", "4c", 0.241, 0.25, 0.225], ["O", "4c", 0.2981, 0.25, 0.74], ["O", "4c", 0.4281, 0.25, 0.238], ["O", "8d", 0.028, 0.5203, 0.2371], ["O", "8d", 0.111, 0.5039, 0.24], ["O", "8d", 0.1787, 0.024, 0.733]]}}, "measured": ["Measured at an unlisted temperature: a = 32.380 Å, b = 5.664 Å and c = 3.996 Å (Li et al., Dalton Transactions, 2011; COD 7016237). The relaxed volume is 0.6% larger. In the measured cell, the relaxed fractional coordinates put every atom within 0.04 Å of its measured place."], "notes_on_the_results": {"notes": ["Relaxed SmBiW₂O₉: space group Pnma, 52 atoms in the primitive cell, 14.18 Å³ per atom, 7.84 g/cm³", "Neighbours: Sm has 7 O at 2.31 to 2.42 Å [2 more O at 3.06 Å]. Bi has 6 O (2 at 2.23, 2 at 2.32 and 2 at 2.75 Å) [2 more O at 3.20 Å]. W1 has 5 O (4 at 1.77 to 1.81 and 1 at 2.22 Å) [WO₅ trigonal bipyramid]. W2 has 6 O (3 at 1.79, 2 at 2.08 and 1 at 2.23 Å) [WO₆ octahedron, uneven bonds, angles 77 to 103°]. O1 and O5 have 1 W at 1.77 to 1.79 Å and 1 Sm at 2.31 to 2.38 Å. O2 and O3 have 2 W (1 at 1.79 and 1 at 2.22 to 2.23 Å) (169 to 173° apart). O4 has 1 W at 2.08 Å and 3 Bi (1 at 2.23, 1 at 2.32 and 1 at 2.75 Å). O6 has 1 W at 1.81 Å and 2 Sm at 2.40 and 2.42 Å. The shortest Bi–W distance is 3.44 Å, Sm–W 3.57 Å and Bi–Bi 3.71 Å.", "DFT ends in this structure both from the starting structure and from a learned potential's guess.", "Formation energy: −2.503 eV per atom, from rhombohedral Sm (space group R-3m), rhombohedral Bi (space group R-3m), bcc W (space group Im-3m) and O₂ molecules.", "Holding 4f in the core leaves false steps in formation energy. Beyond La's own error against measurement, our sesquioxides in plain r²SCAN are bound too weakly by 0.4 eV for each Pr, 0.2 for Nd and 0.1 for Sm, Gd or Lu, and too strongly by 0.1 for Tb to Er and 0.25 for Tm. The steps are smaller in halides and alloys. The energy above competing phases mostly cancels these steps. A frozen 4f shell overstates the lanthanides' contraction. In our r²SCAN tests against measured cells, insulators' volumes were typically 2% too large with Pr or Nd and 1 to 2% too small with Dy to Tm, against 0.5% too large with Y, La or Lu. Sm's empty 4f level may really lie below the conduction band, and narrow the gap.", "Magnetism: no moments survive from a start with parallel spins. Sm's 4f moment is left out, since its 4f electrons are held in the core.", "Band gap (r²SCAN): 3.46 eV, indirect, from a point near k = (0.35, 0.36, 0.5) to Γ. The least direct gap is 3.64 eV, at a point near k = (0, 0, 0.43). Spin–orbit coupling, which is left out, may narrow this gap. In our tests on 266 insulators with bismuth, pooled over methods from PBE and r²SCAN to hybrids and G₀W₀, it took 0.45 eV off the gap in the median, and up to 1.7. Here k is in the reciprocal axes of the conventional cell."]}, "run_times": {"this_calculation": ["The learned potential PET-OMat, first guess at the structure, which DFT may not use (52 atoms): 18 s on 4 vCPUs (AMD EPYC).", "VASP, r²SCAN single point, 3 runs (52 atoms): from 15 min (36 k-points) to 30 min (18 k-points, spin-polarised, light settings) on 16 vCPUs (AMD EPYC), summing to 74 min.", "The learned potential PET-OMat, finite-difference Hessian to precondition DFT's relaxation, 2 runs (52 atoms): 15 to 22 s each on 4 vCPUs (AMD EPYC).", "VASP, r²SCAN relaxation, 2 runs (52 atoms): 18 min (12 k-points, 3 steps) and 44 min (18 k-points, 6 steps) on 16 vCPUs.", "VASP, r²SCAN single point with band energies (52 atoms, 20 k-points, bands at 95 k-points): 65 min on 16 vCPUs (AMD EPYC).", "Together these used 54 vCPU-hours."]}}